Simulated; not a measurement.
{"formula": "BaAgZnF7", "space_group": "P2_1/c", "property": "altermagnetism and spin splitting", "method": {"name": "r²SCAN", "program": "dft", "known_error": "Its classing of a given order agreed with a second analysis for all 137 antiferromagnets in our tests, so it is as sure as the calculated order and structure."}, "notes": ["The remaining notes are on the crystal's structure and ground state.", "r²SCAN can choose the wrong magnetic order, or give one to a crystal that really has none."], "caution": "The crystal's structure or ground state is in some doubt; see the notes after the results.", "values": {"is_altermagnet": false, "largest_spin_moment_within_a_sphere_μB": 0.94, "best_other_order_less_best_altermagnet_meV_per_magnetic_atom": -5.3}, "structure": {"cell": {"a": 5.654, "b": 10.05, "c": 9.727, "beta": 92.89}, "sites": [["Ag", "4e", 0.1943, 0.1103, 0.3166], ["Ba", "4e", 0.264, 0.6795, 0.4966], ["Zn", "4e", 0.3083, 0.1052, 0.6925], ["F", "4e", 0.019, 0.2145, 0.7532], ["F", "4e", 0.1007, 0.0382, 0.1251], ["F", "4e", 0.1326, 0.5516, 0.1183], ["F", "4e", 0.2568, 0.2007, 0.5101], ["F", "4e", 0.3701, 0.5622, 0.8783], ["F", "4e", 0.3992, 0.0389, 0.8718], ["F", "4e", 0.4915, 0.2148, 0.2541]], "relaxed_in": "r²SCAN", "starting_structure": "a calculated one from the Materials Project"}, "ground_state": {"method": "r²SCAN", "program": "dft", "energy_above_hull_meV_per_atom": 22, "magnetic_order": "antiferromagnetic"}, "notes_on_the_results": {"notes": ["In the calculated order, spins are opposed in all of the Ag–Ag pairs at 4.82 Å and in all at 5.32 Å. The real crystal's pattern can be another.", "It isn't an altermagnet, since an inversion takes one spin's atoms to the other's, which makes the two spins' bands the same at every k-point. Of the orders that were searched, the best altermagnet lies 5.3 meV per Ag higher. That compares the best order of each sort on the structure and k-points of the search's rougher runs, and so leaves out what each gains by relaxing.", "The remaining notes are on the crystal's structure and ground state.", "Without a U, the gap in r²SCAN of a compound with moments on an open d shell can be several times too narrow."]}}